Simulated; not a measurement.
{"formula": "C9H8Br2O3", "space_group": "P2_1", "property": "effective masses", "method": {"name": "r²SCAN+rVV10 without spin–orbit coupling or phonons, as the bare bands' conductivity masses, averaged over each edge's carriers at 300 K", "program": "The DFT code and BoltzTraP2 26.3.1"}, "notes": ["A carrier's mass is the harmonic mean over directions.", "The distance to the next band is the least at one k-point, among the states within 0.1 eV of the edge.", "Values are capped at 50 mₑ. A heavier mass is only rough, and the interpolation's noise can make it far too light.", "Coordinates of k are in the reciprocal axes of the conventional cell.", "The remaining notes are on the crystal's structure and ground state.", "In a crystal of molecules, the gap in r²SCAN+rVV10 was typically 35 to 45% narrower than by G₀W₀ in our tests."], "structure": {"cell": {"a": 6.881, "b": 8.096, "c": 8.583, "beta": 98.11}, "sites": [["C", "2a", 0.0018, 0, 0.3817], ["C", "2a", 0.1645, 0.0937, 0.3262], ["C", "2a", 0.1846, 0.255, 0.305], ["C", "2a", 0.2697, 0.0949, 0.9897], ["C", "2a", 0.2842, 0.9677, 0.0923], ["C", "2a", 0.2977, 0.267, 0.0472], ["C", "2a", 0.3399, 0.0069, 0.2682], ["C", "2a", 0.3644, 0.2799, 0.2248], ["C", "2a", 0.4287, 0.8673, 0.3703], ["H", "2a", 0.0719, 0.4261, 0.7167], ["H", "2a", 0.061, 0.9098, 0.4716], ["H", "2a", 0.0853, 0.3529, 0.3255], ["H", "2a", 0.2513, 0.6155, 0.6302], ["H", "2a", 0.3251, 0.7659, 0.3739], ["H", "2a", 0.4485, 0.3929, 0.2513], ["H", "2a", 0.4397, 0.3208, 0.6723], ["H", "2a", 0.4686, 0.9154, 0.4891], ["O", "2a", 0.1329, 0.6043, 0.555], ["O", "2a", 0.2613, 0.3876, 0.9639], ["O", "2a", 0.4815, 0.1388, 0.2727], ["Br", "2a", 0.1981, 0.0732, 0.7706], ["Br", "2a", 0.2397, 0.7478, 0.0316]], "relaxed_in": "r²SCAN+rVV10", "starting_structure": "a measured one from the Crystallography Open Database"}, "values": {"electron_mass_mₑ": 3.9, "electron_masses_by_direction_mₑ": {"along b": 2.4, "along a": 2.9, "normal to the ab plane": "over 50"}, "electron_density_of_states_mass_mₑ": 4.5, "effective_density_of_conduction_states_at_300_K_per_cm3": 2.4e+20, "conduction_bottom_at": "Γ", "distance_to_the_next_conduction_band_eV": 0.42, "hole_mass_mₑ": 4.2, "hole_masses_by_direction_mₑ": {"along b": 2.0, "at 5° from a": 7.6, "at 5° from the normal to the ab plane": 14}, "hole_density_of_states_mass_mₑ": 4.2, "effective_density_of_valence_states_at_300_K_per_cm3": 2.2e+20, "valence_top_at": "zone-boundary point k = (0.5, 0, −0.5)", "distance_to_the_next_valence_band_eV": 0.09}, "ground_state": {"method": "r²SCAN+rVV10", "program": "dft", "energy_above_hull_meV_per_atom": 345, "magnetic_order": "none"}, "notes_on_the_results": {"notes": ["Electrons, whose edge lies at Γ: 2.44 mₑ along b, 2.93 along a and 60 normal to the ab plane, with a harmonic mean of 3.91. Their density-of-states mass, with all bands and valleys, is 4.50 mₑ. At the edge's own wavevector, the next band lies 0.74 eV higher. Among the states within 0.1 eV of the edge, that vertical distance falls to about 0.42 eV."], "on_the_method": {"known_error": "We have no test on crystals of molecules or on bands as narrow as its electrons' and holes', whose masses depend strongly on the functional, and whose real carriers often hop as small polarons."}}, "run_times": {"this_property": ["r²SCAN+rVV10 single point with band energies, 7 runs (44 atoms, 24 k-points): from 8 s (bands at 1 k-point) to 2.3 min (bands at 280 k-points) on 16 vCPUs, summing to 5.8 min.", "BoltzTraP2, band interpolation and Boltzmann transport (44 atoms, 6 bands, 642 irreducible k-points): 17 s on 4 vCPUs (Intel Xeon).", "Together these used 94 vCPU-minutes."]}}